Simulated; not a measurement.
{"formula": "K6Tl3Cl14", "space_group": "P3", "property": "refractive index and optical absorption", "method": {"name": "r²SCAN+rVV10 by independent particles, moved to HSE06's gap, without excitons, local fields, phonons or spin–orbit coupling", "program": "dft", "known_error": "We have no test on magnets, and in our tests on 54 other crystals with direct gaps over 1.2 eV, it missed the refractive index measured below the gap by 3% on average."}, "notes": ["In a magnet one shift for all transitions is crude, and those within an ion's own shell, which colour many such crystals, are missing. If p, d or f levels of Tl form a band edge, spin–orbit coupling mixes them, which can brighten a weak or forbidden transition, though not one that parity forbids.", "The onsets share the error of HSE06's gap. We have no test on such magnets, and in our tests on 44 magnetic insulators of 3d metals HSE06 missed the measured gap by 0.7 eV on average.", "The remaining notes are on the crystal's structure and ground state.", "r²SCAN+rVV10 can choose the wrong magnetic order, or give one to a crystal that really has none."], "caution": "Some of these results are doubtful; see the notes after them.", "structure": {"cell": {"a": 10.669, "c": 6.848}, "sites": [["K", "3d", 0.0291, 0.4969, 0], ["K", "3d", 0.2881, 0.1648, 0.4424], ["Tl", "1a", 0, 0, 0.0187], ["Tl", "1b", "1/3", "2/3", 0.5523], ["Tl", "1c", "2/3", "1/3", 0.6532], ["Cl", "1a", 0, 0, 0.6323], ["Cl", "1b", "1/3", "2/3", 0.1945], ["Cl", "3d", 0.1192, 0.2672, 0.1784], ["Cl", "3d", 0.2013, 0.7769, 0.6992], ["Cl", "3d", 0.4321, 0.2267, 0.866], ["Cl", "3d", 0.5373, 0.0987, 0.4356]], "relaxed_in": "r²SCAN+rVV10", "starting_structure": "a calculated one from the Alexandria database"}, "values": {"refractive_index_at_long_wavelengths": 1.82, "electronic_permittivity": 3.32, "refractive_index_at_589_nm": 1.85, "refractive_index_at_589_nm_by_polarisation": {"across c": 1.85, "along c": 1.86}, "birefringence_at_long_wavelengths": 0.031, "birefringence_at_589_nm": 0.011, "abbe_number": null, "onset_of_direct_absorption_at_1_per_μm_eV": 1.14, "onset_above_band_gap_eV": 0.06, "onset_of_direct_absorption_at_10_per_μm_eV": 3.14, "direct_absorption_at_589_nm_per_μm": 0, "efficiency_of_an_ideal_solar_cell_0.5_μm_thick_by_direct_absorption_percent": 7.5}, "ground_state": {"method": "r²SCAN+rVV10", "program": "dft", "energy_above_hull_meV_per_atom": 49, "magnetic_order": "antiferromagnetic", "kind_of_order_is_decided_in_this_method": false}, "notes_on_the_results": {"notes": ["Every transition is moved up by 0.57 eV, which makes the least direct gap 1.14 eV, as in HSE06. The band gap in HSE06 is 1.08 eV, and without phonons nothing is absorbed between the two.", "The transition across r²SCAN+rVV10's least direct gap is weak: its Kane energy 2|p|²/m is 0.03 eV, as a mean over polarisations (0.01 across c and 0.06 along c). No transition at that point up to 3.0 eV higher has a mean Kane energy of 1 eV.", "Up to 8 eV, the mean ε₂, smoothed by 0.1 eV, has peaks of 0.24 at 1.6 eV, 2.4 at 4.0 eV and 4.3 at 5.7 eV.", "The mean index rises by 0.1368 from 656 to 486 nm, for an Abbe number of 6.2, which doesn't count, since the crystal absorbs at or near those wavelengths.", "Sunlight (AM1.5G) offers 44.5 mA/cm² above the band gap of 1.08 eV, of which a film 500 nm thick on a mirror, with no reflection at its front, absorbs 10.8 by direct transitions. With only the radiative loss of a perfect absorber with that gap, a film's efficiency would be 7.5%.", "The order of its spins splits polarisations that the given structure makes alike, so the spread of the onsets is unsure, and the birefringence may owe something to that order.", "The remaining notes are on the crystal's structure and ground state.", "The magnetic order is undecided, since the lowest states are too close to rank with confidence.", "The gap depends on the order: in r²SCAN+rVV10 and on the same k-points, another state, with a net moment of 1.0 μB per formula unit, has a gap that is 0.17 eV narrower.", "The ground state's band edges weren't searched for again with spin–orbit coupling, so its gap with that may be too wide.", "Where a spin is spread over several atoms, as here, the gap in r²SCAN+rVV10 was typically about half of HSE06's in our tests.", "By the formula's charges, its Tl has a partly filled s shell, so in the real crystal those ions may split into two valences, and have no moments. In our tests the lowest forms of BaBiO₃, SrBiO₃ and BiO₂ had two Bi sites and no moments."]}, "run_times": {"this_property": ["HSE06 single point with band energies (46 atoms, 4 k-points, bands at 7 k-points, spin-polarised): 8.3 min on 32 vCPUs (Intel Xeon).", "r²SCAN+rVV10 single point with independent-particle optics (46 atoms, 36 k-points, 427 bands, k·p interpolation between the k-points, spin-polarised): 14 min on 16 vCPUs (Intel Xeon).", "r²SCAN+rVV10 single point with independent-particle optics (46 atoms, 36 k-points, 1 k-point for the optics, 71 empty bands, spin-polarised): 11 min on 16 vCPUs (Intel Xeon).", "Together these used 11 vCPU-hours."]}}